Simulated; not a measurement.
{"formula": "La3NTe3", "space_group": "C2/m", "property": "orbital make-up of the electronic states", "method": {"name": "r²SCAN+rVV10, with Löwdin's projections of the states", "program": "our DFT code", "known_error": "In our tests on 61 crystals, our DFT code and VASP agreed within 0.05 eV on a centre and 1 point on a share nine times in ten, but another choice of orbitals often changes a share by 10 to 60% of itself, and typically moves a centre by 0.1 eV, or by 0.3 for an early metal's d and 0.7 for a metal's p."}, "notes": ["Our DFT code projects the states on free atoms' orbitals, made orthogonal by Löwdin's method, and our own script averages over energy, so counts and shares are approximate.", "A shell's centre is the mean energy of the middle 80% of its filled states, over all its element's atoms, and its marks are the means around their 10% and 90% points. Its count includes its share of the bonds, so a formally empty shell has one too.", "What a shell has below the lowest energy that is counted, as in the 2s bands of N, O and F, is left out, so its count can be short.", "Energies are from the valence-band top, and states are counted down to −12 eV, or −17 for Te 5s. A shell may have gaps between its marks, so its centre is a mean and needn't be a level. Weight in a distant band can pull a mark far out, and the centre too.", "The shares of the highest filled and the lowest empty state are means over any states that are degenerate with them. Those within 0.3 eV can differ, since a flatter band nearby can outweigh that state.", "The rest of the states lies in shells that aren't named, such as most elements' outer s, or in no orbital, as between the atoms. Most metals' empty p shells aren't projected on, so their neighbours' counts and shares take in part of that weight.", "The d shell of La is wide enough to take in part of the neighbours' states, so its weight in the filled states can be too high.", "The f shell of La is empty in the free atom, so its count is mixed in from other states, and its weight in the filled states depends much on the projection.", "r²SCAN puts the empty f levels of La too low, so their share of the lowest empty states can be too high.", "These states are calculated without spin–orbit coupling, which would split Te 5p.", "The remaining notes are on the crystal's structure and ground state.", "The gap in r²SCAN+rVV10 is typically 20 to 30% too narrow, by our tests."], "values": {"filled_shells": {"La 5d": {"electrons_per_atom": 1.7, "centre_eV": -2.77, "lower_mark_eV": -8.9, "upper_mark_eV": -1.0}, "La 4f": {"electrons_per_atom": 0.2, "centre_eV": -1.63, "lower_mark_eV": -4.6, "upper_mark_eV": -0.5}, "N 2p": {"electrons_per_atom": 3.8, "centre_eV": -2.29, "lower_mark_eV": -3.1, "upper_mark_eV": -1.2}, "Te 5s": {"electrons_per_atom": 1.7, "centre_eV": -10.31, "lower_mark_eV": -10.8, "upper_mark_eV": -9.7}, "Te 5p": {"electrons_per_atom": 4.6, "centre_eV": -1.92, "lower_mark_eV": -3.2, "upper_mark_eV": -0.7}}, "shares_within_0.3_eV_of_the_valence_band_top_percent": {"Te 5p": 70, "La 5d": 14, "N 2p": 6, "La 4f": 5, "the rest": 5}, "shares_within_0.3_eV_of_the_conduction_band_bottom_percent": {"La 5d": 73, "La 4f": 12, "Te 5p": 5, "N 2p": 2, "Te 5s": 1, "the rest": 8}, "shares_of_the_highest_filled_state_percent": {"Te 5p": 64, "N 2p": 11, "La 5d": 11, "La 4f": 8, "the rest": 6}, "shares_of_the_lowest_empty_state_percent": {"La 5d": 81, "La 4f": 6, "Te 5p": 4, "Te 5s": 1, "the rest": 7}}, "structure": {"cell": {"a": 8.797, "b": 13.007, "c": 7.905, "beta": 102.78}, "sites": [["La", "4i", 0.1031, 0, 0.3371], ["La", "8j", 0.2049, 0.3555, 0.2197], ["N", "4i", 0.1691, 0, 0.6508], ["Te", "4g", 0, 0.1633, 0], ["Te", "4h", 0, 0.2525, 0.5], ["Te", "4i", 0.3895, 0, 0.1541]], "relaxed_in": "r²SCAN+rVV10", "starting_structure": "a calculated one from the Alexandria database"}, "ground_state": {"method": "r²SCAN+rVV10", "program": "our DFT code", "energy_above_hull_meV_per_atom": 32, "magnetic_order": "none"}, "run_times": {"this_property": ["Our DFT code, r²SCAN+rVV10 single point with density of states (14 atoms, 4×4×4 k-mesh, 8×8×8 k-mesh for the density of states): 73 s on 16 vCPUs (AMD EPYC)."]}}